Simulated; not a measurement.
{"formula": "SrInGe", "space_group": "C2/m", "property": "Bader charges", "method": {"name": "r²SCAN, with Bader's analysis of the density", "program": "our DFT code", "known_error": "In our tests on over 100 crystals, our DFT code's and VASP's mean charges of an element differed by 0.01 e in the median, and by about 0.3 e at most, in perchlorates, where our DFT code's match a calculation with all the electrons."}, "notes": ["A Bader charge is not an oxidation state: in a salt it's usually smaller, and in an alloy it also counts how the atoms share the space.", "Our own script averages the atoms' charges, and gives any maximum of the density on a bond between two like atoms of a non-metal or metalloid to those atoms.", "Electrons between the atoms, as in an electride, count as an atom's unless the density has a maximum there."], "caution": "The crystal's structure or ground state is in some doubt; see the notes after the results.", "structure": {"cell": {"a": 11.626, "b": 4.411, "c": 7.69, "beta": 124.23}, "sites": [["Sr", "4i", 0.0615, 0, 0.326], ["In", "4i", 0.338, 0, 0.9317], ["Ge", "4i", 0.3236, 0, 0.2895]], "relaxed_in": "r²SCAN", "starting_structure": "a calculated one from the Alexandria database"}, "values": {"mean_charges_e": {"Sr": 1.35, "In": -0.14, "Ge": -1.21}, "mean_basin_volumes_Å3": {"Sr": 20.7, "In": 28.7, "Ge": 32.1}}, "ground_state": {"method": "r²SCAN", "program": "our DFT code", "energy_above_hull_meV_per_atom": 29, "magnetic_order": "none"}, "notes_on_the_results": {"notes": ["The remaining notes are on the crystal's structure and ground state.", "Another structure of this formula, one built by analogy with a form of SrGaGe, in space group P6_3/mmc, lies 13 meV per atom below the crystal."]}, "run_times": {"this_property": ["Our DFT code, r²SCAN single point with Bader charges (6 atoms, 540 k-points): 23 s on 4 vCPUs (AMD EPYC)."]}}